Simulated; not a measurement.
{"formula": "CdIn2S4", "space_group": "Fd-3m", "property": "relaxed structure and ground state", "method": {"name": "vdW-DF-cx", "program": "VASP 6.6.1", "in_general": "The crystal is relaxed with density functional theory in VASP, a plane-wave PAW code, using vdW-DF-cx, a nonlocal van der Waals functional, with spin. DFT starts from a learned potential's guess (PET-MAD or PET-OMat) where that lies near the starting structure, and from the starting structure too where the guess goes far. A few collinear magnetic orders are tried wherever a moment survives, and the relaxation keeps the starting symmetry unless such an order lowers it. All this is at 0 K, for perfectly ordered crystals, without zero-point energy, spin–orbit coupling or a Hubbard U. VASP gives the energies, forces and stresses, and our own optimiser moves the atoms and the cell, with the stress corrected for the finite cutoff.", "caveats": ["It is calculated as a normal spinel, with all the Cd on the tetrahedral sites. Real samples can be partly inverted."]}, "values": {"volume_Å3_per_atom": 22.98, "density_g_per_cm3": 4.86, "formation_energy_eV_per_atom": -0.645, "band_gap_eV": 1.17, "least_direct_gap_eV": 1.3, "magnetic_order": "none"}, "structure": {"origin_choice": 2, "cell": {"a": 10.877}, "sites": [["Cd", "8a", 0.125, 0.125, 0.125], ["In", "16d", 0.5, 0.5, 0.5], ["S", "32e", 0.2592, 0.2592, 0.2592]], "relaxed_in": "vdW-DF-cx", "starting_structure": "a measured one from the Crystallography Open Database", "before_relaxation": {"space_group": "Fd-3m", "origin_choice": 2, "cell": {"a": 10.797}, "sites": [["Cd", "8a", 0.125, 0.125, 0.125], ["In", "16d", 0.5, 0.5, 0.5], ["S", "32e", 0.261, 0.261, 0.261]]}}, "measured": ["Measured at an unlisted temperature: a = 10.797 Å (Hahn and Klingler, Zeitschrift für anorganische und allgemeine Chemie, 1950; COD 9012323). The relaxed volume is 2.2% larger. In the measured cell, the relaxed fractional coordinates put every atom within 0.04 Å of its measured place."], "notes_on_the_results": {"notes": ["Relaxed CdIn₂S₄: space group Fd-3m, 14 atoms in the primitive cell, 22.98 Å³ per atom, 4.86 g/cm³", "Neighbours: Cd has 4 S at 2.53 Å [CdS₄ tetrahedron]. In has 6 S at 2.62 Å [InS₆ octahedron, angles 86 to 94°]. S has 1 Cd at 2.53 Å and 3 In at 2.62 Å. The shortest In–In distance is 3.85 Å.", "Formation energy: −0.645 eV per atom, from hcp Cd (space group P6_3/mmc), tetragonal In (space group I4/mmm) and orthorhombic S₈ (space group Fddd).", "Magnetism: no moments survive from a start with parallel spins.", "Band gap (vdW-DF-cx): 1.17 eV, indirect, from a point near k = (0.59, 0.59, 0) to Γ. The least direct gap is 1.30 eV, at Γ. Here k is in the reciprocal axes of the conventional cell."]}, "run_times": {"this_calculation": ["VASP, vdW-DF-cx single point, 2 runs (14 atoms): 56 s (16 k-points, spin-polarised, light settings) and 1.7 min (4×4×4 k-mesh) on 16 vCPUs (AMD EPYC).", "The learned potential PET-OMat, finite-difference Hessian to precondition DFT's relaxation (14 atoms): 11 s on 4 vCPUs (AMD EPYC).", "VASP, vdW-DF-cx relaxation (14 atoms, 16 k-points, 3 steps): 2.1 min on 16 vCPUs (Intel Xeon).", "VASP, vdW-DF-cx single point with band energies (14 atoms, 3×3×3 k-mesh, bands at 41 k-points): 3.4 min on 16 vCPUs (AMD EPYC).", "Together these used 2.2 vCPU-hours."]}}